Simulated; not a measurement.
{"formula": "Pd2GeSb", "space_group": "P2_1/c", "property": "orbital make-up of the electronic states", "method": {"name": "r²SCAN, with Löwdin's projections of the states", "program": "our DFT code", "known_error": "In our tests on 61 crystals, our DFT code and VASP agreed within 0.05 eV on a centre and 1 point on a share nine times in ten, but another choice of orbitals often changes a share by 10 to 60% of itself, and typically moves a centre by 0.1 eV, or by 0.3 for an early metal's d and 0.7 for a metal's p."}, "notes": ["Our DFT code projects the states on free atoms' orbitals, made orthogonal by Löwdin's method, and our own script averages over energy, so counts and shares are approximate.", "A shell's centre is the mean energy of the middle 80% of its filled states, over all its element's atoms, and its marks are the means around their 10% and 90% points. Its count includes its share of the bonds, so a formally empty shell has one too.", "Energies are from the Fermi level, and states are counted down to −12 eV, or −17 for Ge 4s, Ge 4p, Sb 5s and Sb 5p. A shell may have gaps between its marks, so its centre is a mean and needn't be a level. Weight in a distant band can pull a mark far out, and the centre too.", "Densities of states are of both spins, and are converged to about 5%, except beside narrow peaks and in dips. Those at the Fermi level are averaged over about 0.1 eV, so beside a steep edge they take in its tail.", "The rest of the states lies in shells that aren't named, such as most elements' outer s, or in no orbital, as between the atoms. Most metals' empty p shells aren't projected on, so their neighbours' counts and shares take in part of that weight.", "These states are calculated without spin–orbit coupling, which would split Sb 5p."], "caution": "The crystal's structure or ground state is in some doubt; see the notes after the results.", "values": {"filled_shells": {"Pd 4d": {"electrons_per_atom": 9.3, "centre_eV": -3.78, "lower_mark_eV": -5.5, "upper_mark_eV": -2.1}, "Ge 4s": {"electrons_per_atom": 1.5, "centre_eV": -8.82, "lower_mark_eV": -10.7, "upper_mark_eV": -2.4}, "Ge 4p": {"electrons_per_atom": 2.6, "centre_eV": -3.75, "lower_mark_eV": -6.7, "upper_mark_eV": -0.8}, "Sb 5s": {"electrons_per_atom": 1.7, "centre_eV": -9.67, "lower_mark_eV": -11.6, "upper_mark_eV": -2.7}, "Sb 5p": {"electrons_per_atom": 3.2, "centre_eV": -3.82, "lower_mark_eV": -6.5, "upper_mark_eV": -0.8}}, "states_at_the_fermi_level_per_eV_per_atom": 0.37, "mean_states_per_eV_per_atom_in_ranges_from_the_fermi_level": {"−1.5 to 0 eV": 0.41, "−0.3 to 0 eV": 0.36, "0 to 0.3 eV": 0.36, "0 to 1.5 eV": 0.39}, "shares_at_the_fermi_level_percent": {"Pd 4d": 30, "Sb 5p": 29, "Ge 4p": 25, "Sb 5s": 6, "Ge 4s": 5, "the rest": 6}, "states_at_the_fermi_level_per_eV_per_atom_of_its_element": {"Pd 4d": 0.22, "Ge 4s": 0.079, "Ge 4p": 0.36, "Sb 5s": 0.081, "Sb 5p": 0.42}}, "structure": {"cell": {"a": 7.714, "b": 6.699, "c": 5.712, "beta": 91}, "sites": [["Pd", "4e", 0.1031, 0.1977, 0.0027], ["Pd", "4e", 0.3491, 0.7264, 0.5147], ["Ge", "4e", 0.118, 0.5725, 0.8044], ["Sb", "4e", 0.3699, 0.0914, 0.7224]], "relaxed_in": "r²SCAN", "starting_structure": "a calculated one from the Alexandria database"}, "ground_state": {"method": "r²SCAN", "program": "our DFT code", "energy_above_hull_meV_per_atom": 46, "magnetic_order": "none"}, "notes_on_the_results": {"notes": ["Within 1.5 eV of the Fermi level the density of states, per eV and atom and averaged over about 0.1 eV, is highest (0.58) at −0.85 eV. Within 1.5 eV of the Fermi level it is lowest (0.26) at −1.25 eV.", "The remaining notes are on the crystal's structure and ground state.", "Started from a learned potential's guess instead, DFT relaxes the crystal into another form, with space group P2_1/c and 18.76 Å³ per atom, which is 9 meV per atom lower, and which the energy above the hull doesn't count."]}, "run_times": {"this_property": ["Our DFT code, r²SCAN single point with density of states (16 atoms, 180 k-points, 1,080-point k-mesh for the density of states): 1.9 min on 16 vCPUs (Intel Xeon)."]}}